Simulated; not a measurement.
{"material": "amorphous B₀.₆Sc₀.₄O₁.₅ on monolayer WSe₂", "family": "amorphous insulators on monolayer channels", "design": {"channel": "WSe2", "host": "B", "guest": "Sc", "share": 0.4, "nitrogen": 0}, "what": "one periodic stack of amorphous B₀.₆Sc₀.₄O₁.₅ and monolayer WSe₂, with two interfaces", "formula": "Sc23W12B35H8O91Se24", "method": "A stack is periodic, with one perfect trigonal prismatic sheet of 12 formula units between the two faces of a film of the insulator. The film was melted and quenched alone by the learned potential PET-MAD, with every mass set to 25 u, and four hydrogens on each face, which extra anions balance (two H₂O in an oxide). Restraints kept it within 21 Å, the anions apart, and each hydrogen on an anion near its face. That potential, with D3's dispersion, laid the sheet on the film and set the stack's height. Then r²SCAN+rVV10 relaxed its atoms for up to about eight steps at Γ, and r²SCAN at one other k-point lined up the sheet and the film's middle by the potentials at their atoms. The insulator's edges are medians over 6 cells of the glass alone, which PET-MAD quenched and r²SCAN relaxed. They are from PBE0 with 1/ε∞ of exact exchange, in one snapshot of PET-MAD's zero-point and 300 K vibrations. The sheet is cut from the 2H crystal, as r²SCAN+rVV10 relaxes that. Its edges are the free sheet's in HSE06, each moved as spin–orbit coupling moves r²SCAN's. The code is our DFT code, but for the crystal, the spin–orbit shifts and the glass's ε∞, which are VASP's.", "check_against_measurements": {"summary": "This method failed its check, against 20 barriers for holes by photoemission on MoS₂ and WS₂ of one or more layers. A change of insulator was 1.31 eV off (root mean square), where 0.5 was allowed and predicting no change gives 1.28. The values were 1.0 eV off, and the worst, one each of TiO₂ and ZnO, 2.5 eV. Three changes of channel on silica were 0.95 eV off, against 0.57. Six conduction edges by internal photoemission were from 0.4 eV too low to 1.4 eV too high. These figures are from before hydrogen was tethered to the anions in the melt. The channel's gap, which the barrier for electrons subtracts, is unchecked, as are the density, the permittivity and the bonds.", "properties": {}}, "caveats": ["The barriers rest on the dipoles of the film's faces, which the potential and the assumed amount of hydrogen set, and the standard errors leave that out. The potential feels no long-range field, and nothing keeps a film unpolarised. So a stack's barriers are for the film's middle, between faces whose own can differ by 2 eV. An insulator that is grown on a sheet may meet it quite differently, and its screening of the sheet's gap isn't included.", "A stack has a gap if r²SCAN gives it over 0.3 eV at its one k-point. The others are averaged in, and the mean is unsound if they are the majority.", "By our own rule, a cell is partly crystallised if its cations' strongest Bragg peak is over half a perfect crystal's. Glassy ones have 0.15 to 0.4 of it, and some lie between.", "The hybrid's gaps of these glasses can miss those of real films by about 2 eV either way. Silica's is 9.9 eV against a measured 8.9 (Afanas'ev and Stesmans, 2000).", "The quick quench leaves defects in some films, such as molecules of water, or silicon with under four anions."], "this_stack": {"electron_barrier_ev": 2.452, "hole_barrier_ev": 3.548, "r2scan_gap_at_one_k_point_ev": 2.313}, "mean_of_all_stacks": {"electron_barrier_ev": 2.166, "hole_barrier_ev": 3.831, "percent_with_a_gap": 100.0}, "partly_crystallised": false, "strongest_bragg_peak_of_the_cations": 0.156, "closest_pair_across_without_hydrogen": {"atoms": "Se–O", "angstrom": 3.19}, "hydrogens_on_no_anion": 0, "quench_ps": 13.8, "structure_from_learned_potential": {"lattice_angstrom": [[11.424, 0.0, 0.0], [-5.712, 9.894, 0.0], [0.0, 0.0, 26.681]], "sites_fractional": [["W", 0.1653, 0.6587, 0.0641], ["Se", 0.8322, 0.3251, 0.0016], ["Se", 0.8317, 0.3253, 0.1266], ["W", 0.3321, 0.9914, 0.0641], ["Se", 0.9989, 0.6587, 0.0016], ["Se", 0.9985, 0.6586, 0.1265], ["W", 0.1644, 0.1574, 0.0641], ["Se", 0.8325, 0.8258, 0.0016], ["Se", 0.8319, 0.8253, 0.1265], ["W", 0.3309, 0.4917, 0.0637], ["Se", 0.9987, 0.1589, 0.0026], ["Se", 0.9986, 0.1586, 0.1264], ["W", 0.4985, 0.8264, 0.064], ["Se", 0.1647, 0.4919, 0.0016], ["Se", 0.1655, 0.492, 0.1265], ["W", 0.499, 0.3246, 0.0636], ["Se", 0.1654, 0.9909, 0.002], ["Se", 0.1649, 0.9915, 0.1265], ["W", 0.6664, 0.659, 0.0638], ["Se", 0.3315, 0.3247, 0.0017], ["Se", 0.3311, 0.3239, 0.1254], ["W", 0.8318, 0.9919, 0.0643], ["Se", 0.4988, 0.659, 0.0018], ["Se", 0.4988, 0.659, 0.1255], ["W", 0.6652, 0.1585, 0.064], ["Se", 0.3319, 0.8252, 0.0016], ["Se", 0.3318, 0.8255, 0.1266], ["W", 0.8324, 0.4919, 0.064], ["Se", 0.4988, 0.1577, 0.0014], ["Se", 0.4983, 0.1586, 0.1263], ["W", 0.9983, 0.8248, 0.0642], ["Se", 0.6658, 0.4919, 0.0015], ["Se", 0.6652, 0.4915, 0.1259], ["W", 0.9985, 0.3257, 0.0643], ["Se", 0.6657, 0.9922, 0.0016], ["Se", 0.6652, 0.9923, 0.1265], ["O", 0.2333, 0.4242, 0.6969], ["Sc", 0.1798, 0.8683, 0.7111], ["O", 0.1101, 0.6093, 0.8051], ["O", 0.1575, 0.9242, 0.5399], ["Sc", 0.08, 0.3827, 0.6467], ["O", 0.3282, 0.163, 0.4375], ["O", 0.3952, 0.3971, 0.4284], ["O", 0.265, 0.0707, 0.6168], ["O", 0.5964, 0.501, 0.5597], ["B", 0.6748, 0.5059, 0.4262], ["B", 0.4276, 0.6634, 0.7007], ["O", 0.3763, 0.9645, 0.7284], ["B", 0.3564, 0.2731, 0.4084], ["O", 0.7551, 0.237, 0.5604], ["B", 0.6252, 0.1544, 0.5439], ["B", 0.2469, 0.4655, 0.3304], ["B", 0.5905, 0.5211, 0.2516], ["O", 0.5562, 0.0376, 0.83], ["B", 0.8422, 0.013, 0.8651], ["Sc", 0.341, 0.345, 0.2852], ["O", 0.6512, 0.5038, 0.3767], ["O", 0.3027, 0.5291, 0.5149], ["Sc", 0.5262, 0.5887, 0.3873], ["B", 0.6698, 0.4705, 0.5908], ["O", 0.5398, 0.1677, 0.6849], ["O", 0.8302, 0.8886, 0.4203], ["O", 0.9277, 0.9527, 0.8633], ["O", 0.5248, 0.1511, 0.5728], ["O", 0.8796, 0.859, 0.7273], ["O", 0.0834, 0.1177, 0.5525], ["O", 0.1828, 0.0278, 0.7512], ["O", 0.8953, 0.2297, 0.3775], ["O", 0.3695, 0.9538, 0.497], ["O", 0.614, 0.0793, 0.5015], ["O", 0.2666, 0.839, 0.6431], ["B", 0.9177, 0.5226, 0.5935], ["O", 0.5155, 0.7178, 0.4325], ["O", 0.936, 0.1357, 0.8883], ["O", 0.1508, 0.1253, 0.8922], ["B", 0.1651, 0.6369, 0.5816], ["O", 0.7207, 0.0562, 0.6387], ["O", 0.4946, 0.8354, 0.5033], ["O", 0.9504, 0.5328, 0.3779], ["O", 0.5564, 0.6806, 0.5196], ["B", 0.3604, 0.4443, 0.6858], ["O", 0.7541, 0.9996, 0.3658], ["O", 0.2706, 0.2489, 0.7861], ["O", 0.1796, 0.4824, 0.3679], ["B", 0.6786, 0.0525, 0.8223], ["O", 0.9414, 0.7185, 0.4831], ["O", 0.7752, 0.7553, 0.6511], ["O", 0.6977, 0.6398, 0.245], ["B", 0.9111, 0.0064, 0.4514], ["O", 0.3199, 0.8138, 0.8673], ["O", 0.6435, 0.5133, 0.7603], ["O", 0.9357, 0.7333, 0.3594], ["B", 0.8914, 0.447, 0.7267], ["Sc", 0.0269, 0.4309, 0.4109], ["Sc", 0.9819, 0.9029, 0.7872], ["Sc", 0.3628, 0.0078, 0.4154], ["B", 0.4895, 0.9527, 0.4828], ["B", 0.7302, 0.6144, 0.7853], ["O", 0.0146, 0.8434, 0.6624], ["O", 0.3965, 0.3468, 0.6801], ["O", 0.7661, 0.3672, 0.7067], ["B", 0.1042, 0.2283, 0.5797], ["O", 0.9794, 0.1017, 0.3324], ["O", 0.3371, 0.0393, 0.3457], ["Sc", 0.4447, 0.467, 0.5024], ["O", 0.1469, 0.5857, 0.4715], ["O", 0.3985, 0.6599, 0.7489], ["O", 0.8323, 0.3107, 0.4582], ["O", 0.6421, 0.5836, 0.4565], ["O", 0.8866, 0.9892, 0.6279], ["Sc", 0.8236, 0.7449, 0.2996], ["B", 0.3202, 0.1359, 0.3256], ["O", 0.2904, 0.1542, 0.2787], ["B", 0.7823, 0.8407, 0.6109], ["B", 0.2867, 0.1497, 0.7631], ["O", 0.0172, 0.1485, 0.2458], ["Sc", 0.1499, 0.7626, 0.4961], ["O", 0.2661, 0.7445, 0.5558], ["O", 0.1962, 0.5575, 0.6082], ["O", 0.4213, 0.1877, 0.7508], ["O", 0.769, 0.1445, 0.7902], ["Sc", 0.3746, 0.2637, 0.608], ["B", 0.1849, 0.4961, 0.4901], ["O", 0.469, 0.4748, 0.2245], ["O", 0.509, 0.9604, 0.4286], ["B", 0.9282, 0.6113, 0.3485], ["B", 0.0328, 0.6487, 0.7806], ["B", 0.729, 0.329, 0.4388], ["B", 0.9763, 0.0552, 0.2829], ["B", 0.8887, 0.8168, 0.6813], ["B", 0.5261, 0.745, 0.4811], ["O", 0.509, 0.9218, 0.5955], ["O", 0.3432, 0.2543, 0.3566], ["O", 0.8095, 0.7117, 0.8122], ["O", 0.9301, 0.9234, 0.2743], ["B", 0.8516, 0.0753, 0.6489], ["B", 0.2913, 0.7544, 0.6717], ["B", 0.0202, 0.081, 0.8836], ["O", 0.9155, 0.558, 0.7542], ["O", 0.465, 0.5754, 0.6792], ["O", 0.0671, 0.7824, 0.7762], ["Sc", 0.707, 0.1081, 0.4235], ["O", 0.0069, 0.2667, 0.5796], ["O", 0.0251, 0.1152, 0.7834], ["O", 0.3887, 0.5184, 0.3325], ["Sc", 0.2129, 0.1044, 0.5024], ["O", 0.6519, 0.8364, 0.603], ["B", 0.4463, 0.0949, 0.7212], ["Sc", 0.9095, 0.2422, 0.5142], ["O", 0.7187, 0.9688, 0.8489], ["Sc", 0.7048, 0.2523, 0.6368], ["O", 0.6352, 0.2316, 0.4094], ["O", 0.1965, 0.6862, 0.7076], ["Sc", 0.7693, 0.6636, 0.5213], ["O", 0.8532, 0.0752, 0.4693], ["O", 0.1744, 0.8601, 0.4302], ["O", 0.2074, 0.2974, 0.6117], ["O", 0.0375, 0.6193, 0.5714], ["O", 0.6961, 0.7677, 0.35], ["B", 0.1448, 0.2372, 0.7882], ["O", 0.3555, 0.2806, 0.5325], ["O", 0.617, 0.3807, 0.6291], ["O", 0.191, 0.3837, 0.2891], ["O", 0.126, 0.3462, 0.791], ["O", 0.4042, 0.7391, 0.6643], ["O", 0.0363, 0.0237, 0.4566], ["Sc", 0.0564, 0.953, 0.5968], ["B", 0.753, 0.8799, 0.3781], ["O", 0.7278, 0.442, 0.4536], ["Sc", 0.434, 0.7192, 0.5713], ["O", 0.089, 0.3617, 0.4787], ["O", 0.5651, 0.4207, 0.2867], ["Sc", 0.2001, 0.5415, 0.7582], ["O", 0.9936, 0.4135, 0.722], ["O", 0.9317, 0.1824, 0.6783], ["O", 0.808, 0.5374, 0.5777], ["Sc", 0.5742, 0.3622, 0.71], ["Sc", 0.9937, 0.8337, 0.4248], ["O", 0.8456, 0.8239, 0.5665], ["Sc", 0.346, 0.9623, 0.5812], ["B", 0.6262, 0.9394, 0.6128], ["O", 0.8857, 0.584, 0.2976], ["B", 0.886, 0.1205, 0.3564], ["Sc", 0.9368, 0.2224, 0.7548], ["O", 0.9084, 0.4256, 0.6237], ["H", 0.86, 0.495, 0.2857], ["H", 0.6139, 0.4435, 0.3195], ["H", 0.0604, 0.24, 0.2601], ["H", 0.4697, 0.5414, 0.2017], ["H", 0.2492, 0.7521, 0.8443], ["H", 0.4863, 0.9568, 0.8467], ["H", 0.2019, 0.216, 0.9052], ["H", 0.284, 0.7828, 0.9003]]}, "structure_after_r2scan": {"lattice_angstrom": [[11.424, 0.0, 0.0], [-5.712, 9.894, 0.0], [0.0, 0.0, 26.681]], "sites_fractional": [["W", 0.136, 0.6178, 0.0632], ["Se", 0.8029, 0.2846, 0.0005], ["Se", 0.8025, 0.2846, 0.1259], ["W", 0.302, 0.9517, 0.0633], ["Se", 0.9693, 0.6183, 0.0007], ["Se", 0.9694, 0.618, 0.1258], ["W", 0.1356, 0.117, 0.0636], ["Se", 0.8028, 0.7847, 0.0005], ["Se", 0.8027, 0.7847, 0.1261], ["W", 0.3015, 0.451, 0.0633], ["Se", 0.9692, 0.1173, 0.0017], ["Se", 0.9685, 0.1172, 0.126], ["W", 0.4695, 0.7866, 0.0629], ["Se", 0.1355, 0.4509, 0.0005], ["Se", 0.1355, 0.4513, 0.1261], ["W", 0.4697, 0.285, 0.0633], ["Se", 0.1356, 0.9513, 0.0006], ["Se", 0.1357, 0.9511, 0.1264], ["W", 0.637, 0.618, 0.0631], ["Se", 0.3025, 0.2848, 0.0012], ["Se", 0.3018, 0.2838, 0.1259], ["W", 0.8017, 0.9505, 0.0634], ["Se", 0.4693, 0.6182, 0.0009], ["Se", 0.4697, 0.62, 0.1246], ["W", 0.6361, 0.1182, 0.0631], ["Se", 0.3022, 0.7852, 0.0005], ["Se", 0.3024, 0.7851, 0.1257], ["W", 0.8027, 0.4512, 0.0631], ["Se", 0.4692, 0.1182, 0.0006], ["Se", 0.4693, 0.1181, 0.1259], ["W", 0.9694, 0.7851, 0.0634], ["Se", 0.6362, 0.4512, 0.0005], ["Se", 0.6368, 0.4513, 0.1258], ["W", 0.9692, 0.2848, 0.0634], ["Se", 0.6365, 0.9522, 0.0002], ["Se", 0.6358, 0.9519, 0.1259], ["O", 0.2439, 0.4308, 0.6966], ["Sc", 0.1894, 0.8824, 0.7116], ["O", 0.1311, 0.6265, 0.805], ["O", 0.1643, 0.9322, 0.5403], ["Sc", 0.0932, 0.3936, 0.6461], ["O", 0.3349, 0.1649, 0.4377], ["O", 0.3996, 0.3989, 0.4287], ["O", 0.2728, 0.0821, 0.6167], ["O", 0.6011, 0.4998, 0.5598], ["B", 0.6797, 0.5144, 0.4263], ["B", 0.4378, 0.6739, 0.6935], ["O", 0.3868, 0.977, 0.7263], ["B", 0.3621, 0.2749, 0.4085], ["O", 0.7519, 0.2471, 0.5629], ["B", 0.6233, 0.1672, 0.5438], ["B", 0.2503, 0.4688, 0.3318], ["B", 0.5824, 0.5139, 0.2533], ["O", 0.5617, 0.0496, 0.8168], ["B", 0.8392, 0.0237, 0.8609], ["Sc", 0.3345, 0.3406, 0.2856], ["O", 0.6544, 0.5113, 0.3767], ["O", 0.3081, 0.5369, 0.5162], ["Sc", 0.5265, 0.5925, 0.3878], ["B", 0.6802, 0.4752, 0.5904], ["O", 0.5582, 0.1819, 0.6865], ["O", 0.8284, 0.8935, 0.4241], ["O", 0.9267, 0.9661, 0.8634], ["O", 0.5159, 0.165, 0.5672], ["O", 0.8943, 0.8817, 0.7297], ["O", 0.0898, 0.1253, 0.5534], ["O", 0.1953, 0.0425, 0.7518], ["O", 0.9078, 0.2374, 0.3805], ["O", 0.3747, 0.957, 0.496], ["O", 0.6189, 0.0915, 0.502], ["O", 0.269, 0.8495, 0.6423], ["B", 0.9285, 0.5343, 0.5931], ["O", 0.5044, 0.7087, 0.4362], ["O", 0.9249, 0.147, 0.8851], ["O", 0.1448, 0.1465, 0.893], ["B", 0.1763, 0.6501, 0.5823], ["O", 0.7323, 0.0711, 0.6399], ["O", 0.5088, 0.8475, 0.5051], ["O", 0.9517, 0.5337, 0.3791], ["O", 0.5642, 0.6877, 0.5224], ["B", 0.369, 0.4531, 0.681], ["O", 0.7637, 0.0084, 0.3671], ["O", 0.2876, 0.2637, 0.7875], ["O", 0.1892, 0.4924, 0.3701], ["B", 0.6858, 0.0661, 0.8134], ["O", 0.9436, 0.728, 0.485], ["O", 0.7831, 0.7721, 0.6548], ["O", 0.6867, 0.6359, 0.2494], ["B", 0.9131, 0.0132, 0.454], ["O", 0.3341, 0.8447, 0.86], ["O", 0.6566, 0.5306, 0.7584], ["O", 0.9322, 0.732, 0.3621], ["B", 0.9091, 0.4638, 0.7285], ["Sc", 0.0345, 0.438, 0.4123], ["Sc", 0.9955, 0.9182, 0.7898], ["Sc", 0.3646, 0.0054, 0.4156], ["B", 0.4983, 0.9611, 0.4832], ["B", 0.7438, 0.6283, 0.7848], ["O", 0.0224, 0.8567, 0.6644], ["O", 0.4121, 0.3605, 0.6779], ["O", 0.7843, 0.385, 0.7079], ["B", 0.1122, 0.2374, 0.5799], ["O", 0.9903, 0.1076, 0.3357], ["O", 0.3377, 0.0387, 0.3464], ["Sc", 0.4485, 0.4743, 0.5017], ["O", 0.1517, 0.5925, 0.4732], ["O", 0.4171, 0.667, 0.7425], ["O", 0.8389, 0.3208, 0.4597], ["O", 0.6463, 0.5914, 0.4567], ["O", 0.8969, 0.0026, 0.6292], ["Sc", 0.8187, 0.7419, 0.3022], ["B", 0.3172, 0.1335, 0.3268], ["O", 0.2772, 0.1474, 0.2809], ["B", 0.7908, 0.8541, 0.6131], ["B", 0.3008, 0.1639, 0.7637], ["O", 0.0138, 0.1462, 0.2483], ["Sc", 0.1516, 0.7684, 0.4971], ["O", 0.2771, 0.7566, 0.5564], ["O", 0.2054, 0.5695, 0.6089], ["O", 0.4346, 0.2004, 0.7506], ["O", 0.7839, 0.1655, 0.7854], ["Sc", 0.3912, 0.2733, 0.605], ["B", 0.1896, 0.5031, 0.4922], ["O", 0.4626, 0.4649, 0.2248], ["O", 0.5195, 0.9676, 0.4289], ["B", 0.9274, 0.6115, 0.35], ["B", 0.0507, 0.6646, 0.782], ["B", 0.7385, 0.3404, 0.438], ["B", 0.9792, 0.0558, 0.2863], ["B", 0.8987, 0.8344, 0.684], ["B", 0.5291, 0.7486, 0.4837], ["O", 0.5219, 0.9428, 0.5954], ["O", 0.3468, 0.255, 0.357], ["O", 0.824, 0.7235, 0.8124], ["O", 0.9297, 0.9227, 0.2798], ["B", 0.8627, 0.0893, 0.6498], ["B", 0.3004, 0.7697, 0.6708], ["B", 0.0139, 0.0974, 0.8835], ["O", 0.9319, 0.573, 0.7566], ["O", 0.4641, 0.5846, 0.6666], ["O", 0.082, 0.7977, 0.7778], ["Sc", 0.7151, 0.1183, 0.4244], ["O", 0.0115, 0.2724, 0.5809], ["O", 0.0421, 0.1333, 0.7863], ["O", 0.3915, 0.5175, 0.3321], ["Sc", 0.2168, 0.1111, 0.5017], ["O", 0.6608, 0.8518, 0.6045], ["B", 0.4602, 0.1079, 0.7214], ["Sc", 0.9101, 0.251, 0.5166], ["O", 0.7206, 0.9779, 0.8394], ["Sc", 0.7274, 0.2679, 0.6413], ["O", 0.6498, 0.2442, 0.407], ["O", 0.2116, 0.7017, 0.7083], ["Sc", 0.7705, 0.6728, 0.5225], ["O", 0.8575, 0.0838, 0.4726], ["O", 0.174, 0.8647, 0.4316], ["O", 0.2183, 0.3101, 0.6103], ["O", 0.0486, 0.6329, 0.5718], ["O", 0.696, 0.7733, 0.3533], ["B", 0.1631, 0.2547, 0.7903], ["O", 0.3565, 0.2885, 0.5309], ["O", 0.6333, 0.3888, 0.6298], ["O", 0.1886, 0.3846, 0.2916], ["O", 0.1468, 0.3652, 0.7924], ["O", 0.4145, 0.7575, 0.661], ["O", 0.0393, 0.0318, 0.4571], ["Sc", 0.0649, 0.9627, 0.5976], ["B", 0.7562, 0.8867, 0.3806], ["O", 0.7328, 0.4505, 0.4535], ["Sc", 0.4452, 0.733, 0.5741], ["O", 0.0916, 0.3684, 0.4817], ["O", 0.5584, 0.4118, 0.2873], ["Sc", 0.2194, 0.5569, 0.7575], ["O", 0.012, 0.4315, 0.7228], ["O", 0.9425, 0.1975, 0.6789], ["O", 0.8181, 0.5473, 0.5772], ["Sc", 0.5876, 0.3752, 0.7101], ["Sc", 0.9941, 0.8395, 0.4256], ["O", 0.8509, 0.8315, 0.5691], ["Sc", 0.3515, 0.9723, 0.5798], ["B", 0.6367, 0.9563, 0.6134], ["O", 0.8857, 0.5859, 0.299], ["B", 0.8973, 0.128, 0.359], ["Sc", 0.9572, 0.2407, 0.7553], ["O", 0.9217, 0.4383, 0.6234], ["H", 0.8653, 0.4999, 0.2854], ["H", 0.6078, 0.4368, 0.3197], ["H", 0.0556, 0.2381, 0.2619], ["H", 0.4606, 0.531, 0.2024], ["H", 0.2618, 0.772, 0.8404], ["H", 0.4893, 0.9707, 0.8339], ["H", 0.1934, 0.2365, 0.9069], ["H", 0.3224, 0.8109, 0.8937]]}, "definitions": "The barrier for holes is the channel's valence edge less the insulator's, and that for electrons is the insulator's conduction edge less the channel's. By our own rule, the glass's valence edge passes over one filled level for every 20 anions, which in oxides usually puts it 0.2 to 0.7 eV under the highest, and with nitrogen can put it further. Its conduction edge passes over up to as many empty levels that are spread over fewer than ten atoms.", "run_times": ["r²SCAN and HSE06 on the channel in our DFT code, 2 runs (3 to 12 atoms): 24 to 45 s each on 16 vCPUs (AMD EPYC, Intel Xeon).", "melt, quench and vibrations of the glass with PET-MAD, 6 runs (120 atoms): 2,357 to 3,299 s each on 4 vCPUs (AMD EPYC).", "r²SCAN relaxation of the glass in our DFT code, 6 runs (120 atoms): 150 to 556 s each on 16 vCPUs (AMD EPYC).", "levels of the glass in our DFT code, once with HSE06 and twice with dielectric-dependent PBE0, 6 runs (120 atoms): 279 to 596 s each on 16 vCPUs (AMD EPYC, Intel Xeon).", "melt and quench of the film with PET-MAD, 16 runs (157 atoms): 1,929 to 2,889 s each on 4 vCPUs (AMD EPYC).", "relaxation of the sheet on the film with PET-MAD and D3, 16 runs (193 atoms): 492 to 846 s each on 4 vCPUs (AMD EPYC).", "r²SCAN+rVV10 relaxation of the stack in our DFT code, 16 runs (193 atoms): 77 to 153 s each on 16 vCPUs (AMD EPYC, Intel Xeon)."]}